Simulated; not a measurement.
{"formula": "LaCo2Ga", "space_group": "Pmma", "property": "altermagnetism and spin splitting", "method": {"name": "r²SCAN", "program": "dft", "known_error": "Its classing of a given order agreed with a second analysis for all 137 antiferromagnets in our tests, so it is as sure as the calculated order and structure."}, "notes": ["The remaining notes are on the crystal's structure and ground state.", "r²SCAN puts the magnetic metals Cr, Fe and Co too low in energy beside many of their compounds, so one that has been made can seem unstable, most of all where that element is among its competing phases.", "r²SCAN can give a metal moments that are too large, or that the real one lacks, and can choose the wrong order."], "caution": "The crystal's structure or ground state is in some doubt; see the notes after the results.", "values": {"is_altermagnet": false, "largest_spin_moment_within_a_sphere_μB": 1.77, "best_other_order_less_best_altermagnet_meV_per_magnetic_atom": -128}, "structure": {"cell": {"a": 5.205, "b": 3.938, "c": 7.153}, "sites": [["La", "2e", 0.25, 0, 0.3211], ["Co", "2b", 0, 0.5, 0], ["Co", "2e", 0.25, 0, 0.9285], ["Ga", "2f", 0.25, 0.5, 0.7037]], "relaxed_in": "r²SCAN", "starting_structure": "a calculated one from the Alexandria database"}, "ground_state": {"method": "r²SCAN", "program": "dft", "energy_above_hull_meV_per_atom": 55, "magnetic_order": "antiferromagnetic", "kind_of_order_is_decided_in_this_method": false}, "notes_on_the_results": {"notes": ["In the calculated order, spins are parallel out to 6.53 Å, and opposed in all of the Co2–Co2 pairs at 6.66 Å and in none of the Co1–Co2 pairs at 6.82 Å. An element's sites are numbered as they come in the structure. The real crystal's pattern can be another.", "It isn't an altermagnet, since a translation takes one spin's atoms to the other's, which makes the two spins' bands the same at every k-point. Of the orders that were searched, the best altermagnet lies 128 meV per Co higher. That compares the best order of each sort on the structure and k-points of the search's rougher runs, and so leaves out what each gains by relaxing.", "The remaining notes are on the crystal's structure and ground state.", "The magnetic order is undecided, since the lowest states are too close to rank with confidence."]}}